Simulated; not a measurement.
{"formula": "BaS", "space_group": "Fm-3m", "property": "point defect", "of": {"defect": "interstitial Ba"}, "method": {"name": "HSE06 supercell at one k-point, with the atoms held where r²SCAN+rVV10 left them after a search in PBEsol, and corrected for its size", "program": "VASP 6.6.1, with our DFT code for the band gap and the permittivities, and pydefect 0.10.1 for the correction"}, "notes": ["Charges from +2 to −2 were calculated, in a supercell of 54 atoms whose images lie 13.6 Å apart. There, at one mean-value k-point, away from Γ, VASP relaxed seven defect structures with PBEsol, and then, with r²SCAN+rVV10, the best at each charge that the defect held. A relaxation stops, often at its first step in the second functional, once it is predicted to gain under 4 meV more in the first or 8 meV in the second, and that gain is counted. One that runs out of steps may have up to 50 meV left. The size correction (after Kumagai and Oba) uses a static permittivity of 12.7.", "Only the nearest neighbours are listed, so longer bonds may be left out.", "The remaining notes are on the crystal's structure and ground state.", "The gap in r²SCAN+rVV10 is typically 20 to 30% too narrow, by our tests."], "caution": "Some of these results are doubtful; see the notes after them.", "values": {"host_band_gap_eV": 3.12, "stable_charges": [2, 1, 0], "transition_levels": [{"charges": "+2/+1", "above_valence_band_eV": null, "below_conduction_band_eV": null}, {"charges": "+1/0", "above_valence_band_eV": null, "below_conduction_band_eV": null}]}, "structure": {"cell": {"a": 6.392}, "sites": [["Ba", "4a", 0, 0, 0], ["S", "4b", 0.5, 0.5, 0.5]], "relaxed_in": "r²SCAN+rVV10", "starting_structure": "a measured one from the Crystallography Open Database"}, "ground_state": {"method": "r²SCAN+rVV10", "program": "our DFT code", "energy_above_hull_meV_per_atom": 0, "magnetic_order": "none"}, "notes_on_the_results": {"notes": ["VASP then ran HSE06 on four of the defect's structures and on the perfect cell, with the atoms held. Those are the states that were stable in r²SCAN or might become so, and the hybrid hasn't tested any other charge. The valence-band top is the perfect cell's highest level, moved by r²SCAN's step from its k-point to the true top, and the gap of 3.1 eV is HSE06's by our DFT code.", "A carrier is widely spread in the hybrid. In so small a cell its exchange with itself and the size correction then make its level too deep, so that isn't settled.", "As the Fermi level rises through the gap, the defect's charge goes from +2 to +1, then 0. (+2/+1) isn't settled, and came out 2.74 eV above the valence-band top and 0.38 eV below the conduction-band bottom. (+1/0) isn't settled, and came out 2.97 eV above the valence-band top and 0.15 eV below the conduction-band bottom. No negative state was found to be stable in the gap (though the crossing (0/−1) lies only 0.12 eV inside the conduction band).", "Counting from the valence-band top, the study from r²SCAN+rVV10's energies, in the same gap, has (+2/+1) at 2.91 eV; (+1/0) not settled.", "At a charge of +2, it has 4 S at 2.85 Å and 4 Ba at 3.25 Å. At a charge of +1, with one unpaired electron, it has 4 S at 2.87 Å and 4 Ba at 3.22 Å. At a charge of 0, it has 4 S at 2.87 Å and 4 Ba at 3.22 Å.", "At a charge of +1 and 0 a carrier has a wide orbital, which in so small a cell gains up to 0.07 eV too much by exchange with itself, so it may be bound that much less.", "HSE06 often makes so wide a gap too narrow, by a few tenths of an eV or, in the widest, by over 2 eV, so levels may lie further from one edge or both than is given, and one just inside the true gap may be missed."], "on_the_method": {"known_error": "This sort of defect wasn't checked systematically, but donors' levels deeper than 0.1 eV were 0.3 eV from measured ones on average, and anion vacancies' 0.5 eV."}}, "run_times": {"this_property": ["Our DFT code, r²SCAN single point, 2 runs (2 atoms): 4 s (5×5×5 k-mesh) and 4 s (8×8×8 k-mesh) on 4 vCPUs (AMD EPYC).", "Our DFT code, r²SCAN single point with band energies, 3 runs (2 atoms, 5×5×5 k-mesh): from 3 s (bands at 6 k-points) to 5 s (bands at 47 k-points) on 4 vCPUs (AMD EPYC), summing to 12 s.", "Our DFT code, HSE06 single point with band energies (2 atoms, 5×5×5 k-mesh, bands at 2 k-points): 10 s on 16 vCPUs (Intel Xeon).", "Our DFT code, r²SCAN single point with band energies (2 atoms, 7×7×7 k-mesh, bands at 4 k-points): 4 s on 4 vCPUs (Intel Xeon).", "Our DFT code, r²SCAN DFPT Γ-point phonons, permittivity and Born charges with their ground state (2 atoms, 6×6×6 k-mesh, further k-points of its own for the field's response): 11 s on 4 vCPUs (Intel Xeon).", "pydefect, finite-size charge corrections, 12 runs: 1 to 2 s each on 4 vCPUs (AMD EPYC), summing to 22 s.", "Its runs, timed or not, include those on the perfect crystal, and the semilocal search for the defect's structures."]}}